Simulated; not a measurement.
{"formula": "Sc8Ge3SeS4", "space_group": "R-3m", "property": "optical response and colour of a metal", "method": {"name": "r²SCAN", "program": "dft", "known_error": "In our tests on 21 metals, its reflectance near 633 nm missed the measured one by 4 percentage points in the median, but by 19 to 28 in copper, TiN and AuAl₂, and in an earlier test by 38 in VN."}, "notes": ["The spectrum is that of independent particles, without local fields or spin–orbit coupling. The free electrons' damping isn't calculated, but taken as 0.1 eV. The transitions between bands are smeared by 0.1 eV, and their lifetimes, which would smooth peaks and dips, are left out.", "A reflectance is a flat surface's at normal incidence, and the colour is that of its mirror reflection in daylight. They and ε are means over polarisations. The film is free-standing and has that mean ε, and the sunlight is AM1.5G. The sphere is far smaller than the wavelength, and a value for a range is a mean over photon energy.", "The lowest plasmon is taken as the first energy at which ε₁ rises through zero with an ε₂ under 2, or under 5 if that zero is sharp. The strongest peak of energy loss can lie far higher. Over 8 eV ε₁ often grazes zero, so the plasmon can be many eV wide, and another zero could have counted. Its energy hasn't been tested against measurement."], "structure": {"cell": {"a": 7.588, "c": 18.641}, "sites": [["Sc", "6c", 0, 0, 0.25], ["Sc", "18h", 0.1629, 0.8371, 0.0832], ["Ge", "9d", 0.5, 0, 0.5], ["Se", "3b", 0, 0, 0.5], ["S", "3a", 0, 0, 0], ["S", "9e", 0.5, 0, 0]], "relaxed_in": "r²SCAN", "starting_structure": "a calculated one from the Alexandria database"}, "values": {"unscreened_plasma_energy_of_free_electrons_eV": 3.68, "polarisation_of_plasmon_and_onset": "none, as they are those of the mean ε", "lowest_plasmon_eV": 18.02, "interband_onset_eV": null, "reflectance_percent": {"450 nm": 37, "550 nm": 42, "633 nm": 40, "650 nm": 40}, "permittivity_at_633_nm": {"ε1": 6.1, "ε2": 13}, "interband_ε2": {"0.5 eV": 9.3, "0.75 eV": 9.7, "1 eV": 9.3, "1.25 eV": 9.8, "1.5 eV": 11, "2 eV": 13, "3 eV": 9.0, "5 eV": 6.6}, "colour_CIELAB": {"L*": 70, "a*": -2, "b*": 5, "C*": 6}, "sunlight_absorbed_by_an_opaque_piece_percent": 57, "daylight_through_a_10_nm_film_percent": 35, "width_of_hyperbolic_range_eV": 0.0, "absorption_of_a_small_sphere_in_water_um2_per_um3": {"400 to 700 nm": 18, "700 to 1350 nm": 8.4}, "mean_interband_ε2_from_800_to_2500_nm": 9.7}, "ground_state": {"method": "r²SCAN", "program": "dft", "energy_above_hull_meV_per_atom": 13, "magnetic_order": "none"}, "notes_on_the_results": {"notes": ["The mean ε₁ first rises through zero at 0.98 eV, but with an ε₂ of 11 that is too damped to count as a plasmon. The lowest zero that is sharp, or has little loss, is the plasmon at 18.02 eV.", "Up to 8 eV, the mean ε₂ of the transitions between bands has a local peak of 13 at 2.1 eV. It is already over 1 at 0.3 eV, the lowest energy that is looked at, so no onset is given. A clear window, in which it stays under 1 just above the plasmon, is looked for only where the plasmon lies under 5 eV.", "At 633 nm, depending on the polarisation, it reflects 38% across c and 45% along c, a contrast of 7 points.", "The absorption of a small sphere of it in water has no strong, clear peak between 0.5 and 5 eV, but rises to 47 μm² per μm³ by 5 eV. The sphere's plasmon needs ε₁ near −3.5 and a small ε₂.", "From 6.92 eV to 7.20 eV, ε₁ is negative for one polarisation and positive for another, and that is the widest of several such stretches. But to count as hyperbolic it has to be larger in size than ε₂ in both, and no such range is 0.05 eV wide. Within that stretch it comes nearest at 7.13 eV, where ε is −0.12 + 4.9i across c and 0.12 + 5.2i along c."]}, "run_times": {"this_property": ["r²SCAN single point with independent-particle optics (16 atoms, 6×6×6 k-mesh, 217 bands, k·p interpolation between the k-points): 2.6 min on 4 vCPUs (AMD EPYC)."]}}